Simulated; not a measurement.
{"formula": "Sr2Ag3Zn4Sn", "space_group": "P-4m2", "property": "plasma frequency and Fermi velocity", "method": {"name": "r²SCAN", "program": "The DFT code and BoltzTraP2 26.3.1", "known_error": "In our tests on 28 metals, its plasma frequencies missed the measured ones by 13% in the median and were mostly too high, most of all in the magnets Fe and FeSn, at 1.7 and 2.6 times the measured."}, "notes": ["BoltzTraP2 interpolated the bands from 1518 irreducible k-points. The sums over the Fermi surface are at 300 K, without spin–orbit coupling. The plasma frequency is Drude's, unscreened. All electrons are taken to have one mean free path λ, which isn't calculated. Correlations that make electrons heavier are left out."], "values": {"plasma_frequency_eV": 4.38, "rms_fermi_velocity_1e5_m_per_s": 5.79, "resistivity_times_mean_free_path_1e-16_ohm_m2": 16.6, "lowest_plasma_frequency_eV": 2.34, "highest_plasma_frequency_eV": 5.1, "resistivity_times_mean_free_path_along_best_axis_1e-16_ohm_m2": 12.5, "resistivity_times_mean_free_path_along_worst_axis_1e-16_ohm_m2": 48.2}, "structure": {"cell": {"a": 4.46, "c": 11.126}, "sites": [["Sr", "2g", 0, 0.5, 0.2538], ["Ag", "1a", 0, 0, 0], ["Ag", "2g", 0, 0.5, 0.6254], ["Zn", "1c", 0.5, 0.5, 0.5], ["Zn", "1d", 0, 0, 0.5], ["Zn", "2g", 0, 0.5, 0.8579], ["Sn", "1b", 0.5, 0.5, 0]], "relaxed_in": "r²SCAN", "starting_structure": "a calculated one from the Alexandria database"}, "ground_state": {"method": "r²SCAN", "program": "dft", "energy_above_hull_meV_per_atom": 80, "magnetic_order": "none"}, "notes_on_the_results": {"notes": ["The plasma frequency is 5.10 eV in the ab plane and 2.34 along c, with a root mean square of 4.38. On their own k-mesh, these sums have 0.48 states per eV and atom at the Fermi level.", "The resistivity times λ is 12.5 × 10⁻¹⁶ Ω m² in the ab plane and 48.2 along c, with a harmonic mean of 16.6."]}, "run_times": {"this_property": ["r²SCAN single point with band energies (10 atoms, 196 k-points, bands at 50 k-points): 35 s on 4 vCPUs (AMD EPYC).", "r²SCAN single point with band energies, 9 runs (10 atoms, 196 k-points): from 14 s (bands at 105 k-points) to 39 s (bands at 594 k-points) on 16 vCPUs (AMD EPYC), summing to 4.7 min.", "BoltzTraP2, band interpolation and Boltzmann transport, 5 runs (10 atoms, 8 bands): from 6 s (50 irreducible k-points) to 24 s (1,518 irreducible k-points) on 4 vCPUs (AMD EPYC), summing to 57 s.", "Together these used 82 vCPU-minutes."]}}